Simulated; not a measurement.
{"material": "Al0.75Sc0.25N with Ca on 2.08% of the cation sites and Hf on 2.08% of the cation sites, stress-free", "series": ["Al0.75Sc0.25N with 1 X on cation sites and 1 Hf on cation sites, in a cell of 48 formula units, stress-free: the element X changes", "Al0.75Sc0.25N with 1 Ca on cation sites and 1 X on cation sites, in a cell of 48 formula units, stress-free: the element X changes", "Al0.75Sc0.25N with n Ca on cation sites and n Hf on cation sites, in a cell of 48 formula units, stress-free: the number n changes"], "method": "Plane-wave PAW DFT in our DFT code, with static nuclei, in a neutral periodic cell of 48 formula units, Al34Sc12HfCaN48. Structures were searched with the learned potential PET-MAD, which also proposed the steps, and relaxed on r²SCAN+rVV10's forces at the k-point (¼, ¼, ¼). Values in r²SCAN, PBEsol and LDA are each relaxed again in that functional, on its own lattice, and HSE06's are single points on the r²SCAN+rVV10 structures. Energies, gaps and charges are taken on four k-points that include Γ, after a search for lower electronic states, which also tries spin in the main method, and in the others if the gap is narrow. A gap is between the last filled and the first empty level there, a defect's included. The smooth cutoff is centred at 570 eV, or 510 eV in HSE06. The cell's size and c/a are free, and it keeps its hexagonal shape. The cations are in one fixed quasi-random arrangement. Coordinations are Hoppe's effective ones, with their weighted bond lengths. The dopants' and vacancies' sites aren't searched again in the reversed state, so it can differ in energy. Uniform reversal is a climbing elastic band on which the columns of atoms along c are held in step. The atoms are otherwise free. A barrier is its top over the starting state. That top wasn't tested for a second unstable direction, so a lower way may lie beside it. The polarisation is half the charge that a reversal moves along c, by Berry phases. Those phases, and the images' and the reversed state's energies, are at (¼, ¼, ¼). The steepest slope is the field along c at which the band's own path would run downhill throughout. Nothing is relaxed in a field, so it only estimates the intrinsic coercive field. Real films switch by nuclei and moving walls, at lower fields. The free path holds no atoms, and its barrier depends on the cell's size. It was searched with PET-MAD, on which its way between the saddles rests. The other methods have only the saddle that is highest in the main one.", "known_errors": ["The checks against measurements give mean differences, for r²SCAN+rVV10 unless another method is named. Our marks were set beforehand. A value's is in brackets, and changes between compositions or stresses have to be within 50% of their size, with 80% going the right way.", "The polarisation, against the remanent one of AlScN, AlBN, AlYN, AlGdN, GaScN and ZnMgO films: 7% off on 15 values (mark 10%); the changes are 37% off; 6 of 6 go the right way. This met our marks.", "The steepest slope of a uniform reversal's energy against its polarisation, in stress-free cells, against alloy films' coercive fields: 4.0 times as large on 9 values (mark 50%). This missed our marks. In clamped AlScN it's 6 times. Films switch by nuclei and moving walls.", "That slope's relative changes, against those of coercive fields: the changes are 39% off; 12 of 14 go the right way. This met our marks.", "Barriers have no measured values. Other dopants weren't checked, nor the effects of vacancies.", "VASP's r²SCAN+rVV10 differs by 1% on 6 barriers (of 228 meV per formula unit on average).", "In undoped crystals, on 24 barriers (of 409 meV per formula unit on average), the differences from the RPA are 3% for r²SCAN+rVV10, 4% for r²SCAN, 8% for PBEsol, 4% for LDA and 2% for HSE06.", "The free path is searched twice, the second time harder, and the lower sound one is kept. ", "Our DFT code warns that the Berry phases' mesh is coarse, but 2×2×4 k-points changed 7 polarisations by 0.2% at most.", "Another quasi-random arrangement of the dopants changed 12 uniform barriers by 4% on average, and 19 meV per formula unit at most."], "starting_state": {"r²SCAN+rVV10": {"a_A": 3.243, "c_A": 5.02, "c_over_a": 1.548, "mean_u": 0.3918, "least_and_most_buckling_of_a_column_A": [0.33, 0.64], "volume_per_cation_site_A3": 22.86, "by_element": {"Al": {"coordination": 4.0, "bond_A": 1.904, "bader_charge_e": 2.49}, "Sc": {"coordination": 4.0, "bond_A": 2.077, "bader_charge_e": 1.88}, "Ca": {"coordination": 4.0, "bond_A": 2.237, "bader_charge_e": 1.42}, "Hf": {"coordination": 4.0, "bond_A": 2.055, "bader_charge_e": 2.35}, "N": {"coordination": 3.8, "bond_A": 1.936, "bader_charge_e": -2.32}}}, "gap_eV": {"r²SCAN+rVV10": 3.77, "HSE06": 4.69}}, "uniform_reversal": {"by the layered hexagonal structure": {"motion": "Each buckled layer flattens, and buckles the other way.", "barrier_meV_per_formula_unit": {"r²SCAN+rVV10": 116.3, "r²SCAN": 125.8, "PBEsol": 82.7, "LDA": 77.0, "HSE06": 114.1}, "polarisation_uC_per_cm2": {"r²SCAN+rVV10": 114.4, "r²SCAN": 114.8, "PBEsol": 113.0, "LDA": 113.8}, "steepest_slope_as_a_field_there_and_back_MV_per_cm": {"r²SCAN+rVV10": [16.9, 15.7], "r²SCAN": [18.1, 17.0], "PBEsol": [12.9, 12.0], "LDA": [12.5, 11.5]}, "reversed_state's_energy_meV_per_formula_unit": {"r²SCAN+rVV10": 10.2, "r²SCAN": 10.0, "PBEsol": 8.9, "LDA": 9.5}, "r²SCAN+rVV10": {"anions'_mean_travel_against_the_cations_A": 1.088, "effective_charge_of_an_anion_over_that_travel_e": -3.0, "images": {"charge_switched_uC_per_cm2": [0.0, 7.4, 17.6, 32.6, 54.1, 83.2, 118.8, 147.2, 175.5, 196.5, 211.3, 221.4, 228.9], "energy_meV_per_formula_unit": [0.0, 8.4, 31.5, 66.3, 100.2, 114.1, 111.5, 115.7, 102.8, 71.4, 39.3, 18.0, 10.2], "largest_force_left_eV_per_A": 0.05}}, "top": {"r²SCAN+rVV10": {"a_A": 3.394, "c_A": 4.372, "c_over_a": 1.288, "mean_u": 0.5286, "least_and_most_buckling_of_a_column_A": [-0.15, -0.08], "volume_per_cation_site_A3": 21.81, "by_element": {"Al": {"coordination": 4.2, "bond_A": 1.95, "bader_charge_e": 2.51}, "Sc": {"coordination": 4.7, "bond_A": 2.104, "bader_charge_e": 1.88}, "Ca": {"coordination": 4.8, "bond_A": 2.223, "bader_charge_e": 1.39}, "Hf": {"coordination": 4.8, "bond_A": 2.08, "bader_charge_e": 2.37}, "N": {"coordination": 4.2, "bond_A": 1.986, "bader_charge_e": -2.33}}}, "gap_eV": {"r²SCAN+rVV10": 2.32, "HSE06": 3.15}}}}, "lowest_free_path_found": {"search": "PET-MAD relaxed 10 paths, towards 1 reversed state. The one that was kept, by its r²SCAN+rVV10 top, began as the route by the layered hexagonal structure, taken by single columns. It has 20 high summits in PET-MAD, of which r²SCAN+rVV10 refined 1.", "barrier_meV_per_formula_unit": {"r²SCAN+rVV10": 74.9, "r²SCAN": 71.8, "PBEsol": 70.8, "LDA": 73.8, "HSE06": 70.7}, "r²SCAN+rVV10": {"barrier_eV_per_cell": 3.6, "barrier_over_the_lowest_uniform_one": 0.64, "columns_at_the_top": {"under a fifth of the way": 7, "on their way": 1, "over four fifths of the way": 16}}, "top": {"r²SCAN+rVV10": {"a_A": 3.259, "c_A": 5.049, "c_over_a": 1.549, "mean_u": 0.5381, "least_and_most_buckling_of_a_column_A": [-0.64, 0.65], "volume_per_cation_site_A3": 23.21, "by_element": {"Al": {"coordination": 3.9, "bond_A": 1.899, "bader_charge_e": 2.49}, "Sc": {"coordination": 3.9, "bond_A": 2.073, "bader_charge_e": 1.89}, "Ca": {"coordination": 4.1, "bond_A": 2.248, "bader_charge_e": 1.42}, "Hf": {"coordination": 4.0, "bond_A": 2.052, "bader_charge_e": 2.38}, "N": {"coordination": 3.7, "bond_A": 1.933, "bader_charge_e": -2.32}}}, "gap_eV": {"r²SCAN+rVV10": 3.39, "HSE06": 4.27}}}, "changes": {"from": "AlN with Sc on 25% of the cation sites, stress-free", "the barrier to uniform reversal by the layered hexagonal structure, in meV per formula unit": {"r²SCAN+rVV10": -1.1, "r²SCAN": -1.0, "PBEsol": -2.7, "LDA": -2.8, "HSE06": -1.2, "methods_agree_on_the_sign": "too close to tell"}, "the barrier on the lowest free path found, in meV per formula unit": {"r²SCAN+rVV10": -0.3, "r²SCAN": -1.4, "PBEsol": -0.6, "LDA": 0.4, "HSE06": -1.6, "methods_agree_on_the_sign": "too close to tell"}, "the polarisation that reverses by the layered hexagonal structure, in μC/cm²": {"r²SCAN+rVV10": -2.5, "r²SCAN": -2.5, "PBEsol": -2.6, "LDA": -2.8, "methods_agree_on_the_sign": "yes"}}, "r²SCAN+rVV10_structure_at_the_top_by_the_layered_hexagonal_structure": {"cell_A": [[10.183, 0.0, 0.0], [0.0, 11.758, 0.0], [0.0, 0.0, 8.745]], "fractional_positions": {"Al": "0.9970 0.0033 0.9642; 0.1573 0.2504 0.9663; 0.0010 0.1624 0.2176; 0.1677 0.4060 0.2081; 0.9964 0.0015 0.4663; 0.1589 0.2503 0.4635; 0.9980 0.1626 0.7130; 0.1587 0.4135 0.7211; 0.0008 0.4979 0.9736; 0.1630 0.9254 0.2187; 0.0013 0.4970 0.4551; 0.1629 0.7552 0.4624; 0.9972 0.6679 0.7127; 0.1595 0.9194 0.7111; 0.3302 0.1717 0.2142; 0.4982 0.4144 0.2128; 0.5055 0.2501 0.4606; 0.3309 0.4966 0.9629; 0.5051 0.7476 0.9570; 0.5020 0.9200 0.2189; 0.5037 0.7534 0.4730; 0.5057 0.9173 0.7121; 0.8374 0.2427 0.9667; 0.6698 0.1618 0.2237; 0.6712 0.9978 0.4631; 0.8346 0.2411 0.4638; 0.6704 0.1591 0.7080; 0.6668 0.5075 0.9765; 0.8335 0.7508 0.9564; 0.8369 0.9229 0.2208; 0.6669 0.5011 0.4536; 0.8340 0.7556 0.4739; 0.6722 0.6734 0.7098; 0.8367 0.9193 0.7106", "Sc": "0.1586 0.7543 0.9686; 0.3312 0.9992 0.9686; 0.5077 0.2510 0.9758; 0.3338 0.0009 0.4664; 0.3296 0.1733 0.7181; 0.5064 0.4183 0.7199; 0.3373 0.6682 0.2180; 0.3272 0.4919 0.4673; 0.3311 0.6701 0.7162; 0.6732 0.9945 0.9703; 0.8324 0.4052 0.2160; 0.6662 0.6764 0.2221", "Ca": "0.9958 0.6678 0.2203", "Hf": "0.8361 0.4153 0.7185", "N": "0.9992 0.0033 0.2327; 0.1628 0.2454 0.2289; 0.9999 0.1643 0.4802; 0.1503 0.4082 0.4855; 0.9988 0.0026 0.7291; 0.1478 0.2535 0.7332; 0.9978 0.1659 0.9817; 0.1638 0.4146 0.9759; 0.0100 0.4804 0.2272; 0.1774 0.7692 0.2346; 0.0000 0.6621 0.4916; 0.1534 0.9173 0.4802; 0.0056 0.5033 0.7339; 0.1543 0.7592 0.7250; 0.9845 0.6588 0.9624; 0.1533 0.9268 0.9826; 0.3350 0.0067 0.2283; 0.5031 0.2480 0.2328; 0.3318 0.1828 0.4753; 0.5141 0.4121 0.4760; 0.3330 0.9918 0.7260; 0.5166 0.2435 0.7283; 0.3221 0.1774 0.9837; 0.5025 0.4281 0.9828; 0.3301 0.4826 0.2254; 0.4991 0.7646 0.2397; 0.3329 0.6739 0.4795; 0.5127 0.9152 0.4815; 0.3214 0.4905 0.7330; 0.5128 0.7563 0.7237; 0.3435 0.6613 0.9753; 0.5008 0.9045 0.9822; 0.6676 0.0005 0.2349; 0.8356 0.2326 0.2370; 0.6678 0.1633 0.4753; 0.8311 0.4138 0.4776; 0.6699 0.9987 0.7245; 0.8329 0.2364 0.7262; 0.6815 0.1675 0.9885; 0.8331 0.4098 0.9757; 0.6571 0.4966 0.2246; 0.8235 0.7714 0.2451; 0.6673 0.6636 0.4845; 0.8354 0.9224 0.4841; 0.6749 0.5150 0.7381; 0.8334 0.7558 0.7175; 0.6701 0.6714 0.9738; 0.8479 0.9098 0.9788"}}, "run_times": ["one route's r²SCAN+rVV10 relaxations and elastic bands in our DFT code, with starts and steps from PET-MAD (96 atoms): 997 s on 8 vCPUs (Intel Xeon).", "a search for paths with PET-MAD, and its r²SCAN+rVV10 saddles in our DFT code, 2 runs (96 atoms): 2,401 to 3,597 s each on 16 vCPUs (Intel Xeon).", "r²SCAN+rVV10 single points in our DFT code, with a search for lower electronic states and Bader charges (96 atoms): 690 s on 8 vCPUs (AMD EPYC).", "the phases, bands and saddle relaxed again in r²SCAN, in our DFT code, with steps from PET-MAD (96 atoms): 404 s on 8 vCPUs (AMD EPYC).", "r²SCAN single points in our DFT code, with a search for lower electronic states (96 atoms): 333 s on 8 vCPUs (AMD EPYC).", "the phases, bands and saddle relaxed again in PBEsol, in our DFT code, with steps from PET-MAD (96 atoms): 452 s on 8 vCPUs (AMD EPYC).", "PBEsol single points in our DFT code, with a search for lower electronic states (96 atoms): 94 s on 8 vCPUs (AMD EPYC).", "the phases, bands and saddle relaxed again in LDA, in our DFT code, with steps from PET-MAD (96 atoms): 427 s on 8 vCPUs (AMD EPYC).", "LDA single points in our DFT code, with a search for lower electronic states (96 atoms): 77 s on 8 vCPUs (AMD EPYC).", "HSE06 single points in our DFT code, with a search for lower electronic states (96 atoms): 39 s on one H100.", "r²SCAN+rVV10 single points in our DFT code, with a search for lower electronic states and Berry phases (96 atoms): 1,245 s on 8 vCPUs (Intel Xeon).", "r²SCAN single points in our DFT code, with a search for lower electronic states and Berry phases (96 atoms): 495 s on 8 vCPUs (AMD EPYC).", "PBEsol single points in our DFT code, with a search for lower electronic states and Berry phases (96 atoms): 179 s on 8 vCPUs (AMD EPYC).", "LDA single points in our DFT code, with a search for lower electronic states and Berry phases (96 atoms): 79 s on 8 vCPUs (AMD EPYC)."]}